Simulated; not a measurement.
{"formula": "MgCd7Te8", "space_group": "F-43m", "property": "band gap under pressure", "method": {"name": "r²SCAN+rVV10, from cells of slightly less and more volume with the shape and atoms relaxed, at 0 K", "program": "dft", "known_error": "In our tests of r²SCAN on nine mostly stiff crystals without moments, the gap's dE/d ln V was on average 1.0 eV from the measured one and its dE/dP 7 meV per GPa, though a soft crystal's error per GPa can be many times that."}, "notes": ["The slopes leave out spin–orbit coupling, which can change them.", "The remaining notes are on the crystal's structure and ground state.", "The gap in r²SCAN+rVV10 is typically 20 to 30% too narrow, by our tests.", "With spin–orbit coupling a gap in r²SCAN+rVV10 is usually too narrow, so it needn't be nearer the real one than the gap without."], "caution": "The crystal's structure or ground state is in some doubt; see the notes after the results.", "structure": {"cell": {"a": 13.013}, "sites": [["Mg", "4a", 0, 0, 0], ["Cd", "4b", 0.5, 0.5, 0.5], ["Cd", "24g", 0.0007, 0.25, 0.25], ["Te", "16e", 0.1236, 0.1236, 0.1236], ["Te", "16e", 0.625, 0.625, 0.625]], "relaxed_in": "r²SCAN+rVV10", "starting_structure": "an ordered model of a disordered alloy, made by putting other elements into a structure from the Materials Project or the Crystallography Open Database and relaxing it with the learned potential PET-OMat"}, "values": {"gap_slope_with_pressure_meV_per_GPa": 79.3, "gap_slope_with_log_volume_eV": -3.35, "least_direct_gap_slope_with_log_volume_eV": null, "hydrostatic_bulk_modulus_GPa": 42.2}, "ground_state": {"method": "r²SCAN+rVV10", "program": "dft", "energy_above_hull_meV_per_atom": 1, "band_gap_eV": 1.37, "band_gap_with_spin_orbit_eV": 1.11, "magnetic_order": "none"}, "notes_on_the_results": {"notes": ["With 2% less and more volume (steps of 0.02 in ln V), and the shape and atoms relaxed, the pressure changes by +0.88 and −0.81 GPa, which is a bulk modulus of 42.2 GPa.", "The r²SCAN+rVV10 gap changes by +67 meV when squeezed and by −67 meV when stretched, so dE/d ln V is −3.35 eV and dE/dP is 79.3 meV per GPa.", "The least direct gap is given no slope, since the cell folds the bands of a smaller one.", "The remaining notes are on the crystal's structure and ground state.", "The ground state's band edges weren't searched for again with spin–orbit coupling, so its gap with that may be too wide."]}, "run_times": {"this_property": ["r²SCAN+rVV10 relaxation in a fixed cell, 3 runs (16 atoms, 4×4×4 k-mesh): from 14 s (2 steps) to 16 s (3 steps) on 16 vCPUs (AMD EPYC), summing to 45 s.", "r²SCAN+rVV10 single point with band energies, 3 runs (16 atoms, 16 k-points, bands at 8 k-points): 18 to 23 s each on 4 vCPUs (AMD EPYC), summing to 60 s.", "Together these used 16 vCPU-minutes."]}}